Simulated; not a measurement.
{"formula": "Ba2CoMoO6", "space_group": "Fm-3m", "property": "band gap and magnetic moments under pressure", "method": {"name": "r²SCAN+U (U = 2.3 eV on Co and 2.7 eV on Mo), from cells of slightly less and more volume with the shape and atoms relaxed, at 0 K", "program": "dft", "known_error": "In our tests of r²SCAN on nine mostly stiff crystals without moments, the gap's dE/d ln V was on average 1.0 eV from the measured one and its dE/dP 7 meV per GPa, though a soft crystal's error per GPa can be many times that, and those tests say nothing of a magnet's slopes."}, "notes": ["The remaining notes are on the crystal's structure and ground state.", "In our tests on oxides, the gap in r²SCAN with a U missed measured ones by 0.5 eV on average, and was about as often too wide as too narrow.", "r²SCAN+U can choose the wrong magnetic order, or give one to a crystal that really has none."], "values": {"gap_slope_with_pressure_meV_per_GPa": -25.6, "gap_slope_with_log_volume_eV": 3.58, "least_direct_gap_slope_with_log_volume_eV": 3.09, "log_moment_slope_with_log_volume": -0.03, "hydrostatic_bulk_modulus_GPa": 140}, "structure": {"cell": {"a": 8.104}, "sites": [["Ba", "8c", 0.25, 0.25, 0.25], ["Co", "4a", 0, 0, 0], ["Mo", "4b", 0.5, 0.5, 0.5], ["O", "24e", 0.2623, 0, 0]], "relaxed_in": "r²SCAN+U (U = 2.3 eV on Co and 2.7 eV on Mo)", "starting_structure": "a measured one from the Crystallography Open Database"}, "ground_state": {"method": "r²SCAN+U", "program": "dft", "energy_above_hull_meV_per_atom": 0, "band_gap_eV": 2.19, "magnetic_order": "antiferromagnetic"}, "notes_on_the_results": {"notes": ["With 2% less and more volume (steps of 0.02 in ln V), and the shape and atoms relaxed, in the same magnetic order, the pressure changes by +2.94 and −2.66 GPa, which is a bulk modulus of 140 GPa.", "The r²SCAN+U gap changes by −75 meV when squeezed and by +69 meV when stretched, so dE/d ln V is 3.58 eV and dE/dP is −25.6 meV per GPa.", "The least direct gap changes by −61 meV when squeezed and by +62 meV when stretched, so its dE/d ln V is 3.09 eV and its dE/dP is −22.1 meV per GPa.", "The integral of the spin density's size, which is 0.30 μB per atom, changes by +0.06% when squeezed and by −0.05% when stretched, so d ln m/d ln V is −0.03."]}, "run_times": {"this_property": ["r²SCAN+U relaxation in a fixed cell, 7 runs (20 atoms, 160 k-points, spin-polarised): from 28 s (1 step) to 3.5 min (4 steps) on 16 vCPUs (AMD EPYC), summing to 10 min.", "r²SCAN+U single point with band energies, 3 runs (20 atoms, 160 k-points, spin-polarised): from 25 s (bands at 43 k-points) to 30 s (bands at 51 k-points) on 16 vCPUs (AMD EPYC), summing to 84 s.", "Together these used 3.1 vCPU-hours."]}}